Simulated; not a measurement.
{"material": "amorphous SiO₂/largely crystalline HfO₂ with an oxide layer of 75% Dy and 25% B", "family": "dipole layers between amorphous silica and largely crystalline hafnia", "design": {"dopant": "Dy", "codopant": "B", "share": 25}, "added_cations_1e14_per_cm2": {"B": 1.81, "Dy": 5.44}, "method": "Learned potentials made this structure. NEP89 quenched the two films, and PET-MAD relaxed them, and then, with every mass set to 25 u, melted the middle of the stack at 5000 K, held it at 3200 K for 4.5 ps, cooled it to 1400 K in 9 ps and then to 100 K, and relaxed it. r²SCAN in our DFT code at 500 eV (PAW, Γ point, dipole correction) then relaxed it for up to 12 steps, towards 0.12 eV/Å. Atoms tagged 0 stayed where the potentials put them, and those tagged 2 moved as one body. The undoped stacks' and crystalline oxides' values were calculated beforehand in our DFT code, with the same PAW files. A threshold shift is the vacuum step of a blank, which is the same stack with a layer of HfO₂, less this stack's. The learned potential is poor for open 4f shells, so it melted Y in place of Dy, and only the DFT relaxation tells the two apart. There Dy is trivalent, with its 4f electrons held in the core, so their levels are left out of the gap.", "check_against_measurements": "This method missed its check: for six elements, differences between mean shifts were 0.32 V off, where 0.25 was allowed and predicting no change gives 0.44. That supports a large change's direction, and not its size. The other quantities are unchecked. No measured shift was compared for B. Measured with Dy alone, in other stacks: about −0.25 V from a 1 nm cap, of which an unknown share reached the interface (Van Elshocht et al., Journal of Vacuum Science and Technology B 27, 209, 2009).", "limits": "There is no silicon channel, gate metal or fixed charge, and the layer was put at the interface by hand. The potentials have no explicit long-range electrostatics. PET-MAD's energies favour large dipoles more than r²SCAN's do, so it probably exaggerates differences between layers. The slab's free faces can set its gap. The melt's height is fixed by an assumed volume for each oxide, which the added thickness mostly repeats.", "note": "This is one small glass. Its step scatters from glass to glass by 0.6 to 1.2 V, depending on the layer, so only the mean of many is a prediction. A state's shares are as our DFT code divides it among the atoms, and another division would give other shares.", "caution": "Some of these results are doubtful; see the notes after them.", "zero_of_the_shifts": "The blank only adds HfO₂ to HfO₂, which should shift nothing, yet its vacuum step lies 0.26 ± 0.05 V from that of the stack with no layer, for an unknown cause. So the zero of these shifts is unsure by about that much, and those from the blank were mostly more negative than the measured ones. This layer's mean shift is negative from the blank and positive from the stack with no layer, so the calculation doesn't show which way it moves a threshold.", "threshold_shift_of_all_cells_V": {"mean": -0.259, "standard_error": 0.069, "cells": 128, "mean_from_the_stack_with_no_layer": 0.006}, "r2SCAN": {"vacuum_step_hafnia_less_silica_eV": -1.257, "slab_gap_eV": 4.272, "highest_filled_state_shares": {"O": 0.95, "Si": 0.01, "Hf": 0.01, "B": 0.01, "Dy": 0.02}, "lowest_empty_state_shares": {"O": 0.4, "Si": 0.0, "Hf": 0.6, "B": 0.0, "Dy": 0.0}, "threshold_shift_V": -0.584, "largest_force_left_eV_per_angstrom": 0.083, "dopants": {"B": {"effective_coordination_number": 2.99, "oxygen_bond_angstrom": 1.378, "share_of_its_oxygens_on_Si": 0.33, "share_of_its_oxygens_on_Hf": 0.17}, "Dy": {"effective_coordination_number": 5.39, "oxygen_bond_angstrom": 2.265, "share_of_its_oxygens_on_Si": 0.48, "share_of_its_oxygens_on_Hf": 0.48}}, "Si_O_Si_bridges": 40, "oxygens_on_one_Si": 16, "O_O_bonds": 0}, "structure_from_the_learned_potentials": {"cell_angstrom": [10.5, 10.5, 29.0], "elements": "O Si O Si O O Si Si O Si O Si O O O O Si O O O O Si Si O O O Si O O O O O Si O O O O Si O O O O Si O O Si Si Si O O O Si O O Si O O O O O O Si Si O O O O O Si Si Si Si O Hf O O Hf O O O Hf Hf O O O Hf O Hf O Hf O O Hf O O O O Hf O O O O O Hf Hf O O Hf Hf O O Hf Hf O Hf O O Hf O O O O O O O O Hf O Hf O Hf O O O O O O Hf O O O Hf Hf Hf B Dy O Dy O O O Dy Dy Dy O O O Dy O B O O O O", "tags": "00111000011111000101011110011001010101110110101111110011011000000000001111222222211212111121222212111111212122222222212111122221112212121111211111111111111111111111", "positions_angstrom": [[10.264, 2.8, 5.375], [2.263, 7.018, 6.919], [5.399, 5.605, 12.293], [6.238, 9.81, 12.823], [0.045, 8.44, 13.374], [3.798, 2.827, 8.164], [10.419, 5.594, 7.415], [8.931, 3.667, 5.884], [3.517, 6.931, 5.916], [1.923, 3.352, 15.873], [4.687, 1.235, 10.093], [3.809, 2.579, 9.756], [9.088, 4.468, 11.801], [4.012, 9.065, 9.785], [2.628, 7.058, 8.5], [5.298, 7.05, 7.74], [6.586, 6.3, 8.332], [6.131, 0.908, 13.303], [7.691, 7.498, 8.397], [8.974, 6.7, 10.664], [1.378, 5.684, 6.736], [7.202, 2.15, 13.642], [5.977, 6.644, 16.811], [9.134, 2.548, 9.897], [0.58, 0.27, 10.823], [4.754, 1.205, 6.223], [3.985, 2.627, 6.56], [6.001, 9.816, 11.174], [2.317, 0.91, 12.651], [5.816, 10.239, 8.194], [1.142, 0.468, 6.005], [9.195, 5.317, 18.276], [9.658, 3.0, 8.445], [9.056, 2.657, 18.003], [2.437, 2.69, 6.012], [2.34, 2.281, 10.368], [10.167, 6.987, 8.191], [9.335, 6.035, 12.118], [4.385, 3.889, 10.535], [7.639, 9.225, 13.21], [7.506, 3.908, 5.098], [1.615, 8.362, 10.484], [5.18, 10.191, 9.793], [3.308, 9.922, 7.315], [8.143, 2.153, 12.32], [5.055, 7.336, 6.153], [0.584, 9.488, 9.877], [9.076, 7.522, 9.287], [6.132, 5.735, 9.774], [5.105, 9.107, 13.829], [9.552, 8.995, 9.722], [4.895, 5.454, 10.809], [1.452, 8.335, 6.411], [1.031, 9.946, 8.412], [3.023, 7.776, 9.882], [4.744, 6.057, 15.939], [5.306, 8.948, 5.929], [3.698, 6.554, 10.677], [8.359, 6.419, 13.351], [5.923, 6.235, 5.287], [10.247, 4.506, 8.597], [1.723, 9.815, 6.99], [6.281, 4.722, 5.859], [6.855, 5.044, 7.348], [4.933, 3.802, 5.931], [8.547, 2.899, 7.266], [9.44, 5.187, 6.194], [0.447, 2.175, 7.86], [0.943, 2.064, 6.29], [4.836, 10.209, 6.888], [1.411, 1.493, 11.457], [9.297, 2.921, 11.488], [2.419, 10.452, 18.207], [0.726, 9.076, 18.141], [0.664, 6.372, 23.839], [0.658, 8.814, 23.901], [9.413, 2.426, 23.478], [2.409, 6.422, 21.88], [4.159, 6.371, 23.838], [2.41, 1.174, 21.896], [2.409, 7.668, 23.47], [9.338, 1.208, 16.232], [7.677, 2.55, 20.135], [9.41, 9.146, 22.087], [5.857, 10.475, 18.293], [5.912, 2.426, 23.478], [4.155, 0.019, 20.204], [5.876, 1.388, 19.737], [5.918, 7.92, 17.874], [2.426, 6.653, 19.776], [5.907, 6.426, 21.88], [6.063, 5.466, 18.067], [0.662, 5.009, 22.362], [2.41, 3.892, 22.081], [7.661, 8.814, 23.902], [0.661, 3.571, 23.897], [5.95, 2.899, 18.251], [9.41, 7.67, 23.471], [7.992, 9.973, 16.405], [4.148, 8.844, 16.095], [7.602, 7.836, 19.878], [4.306, 5.247, 20.193], [0.708, 7.806, 19.774], [9.412, 6.72, 19.718], [4.16, 10.261, 22.378], [2.583, 5.332, 18.313], [9.413, 6.422, 21.884], [7.655, 3.957, 18.704], [7.662, 10.262, 22.381], [5.912, 3.897, 22.083], [7.662, 1.129, 23.855], [2.411, 2.424, 23.479], [0.66, 10.261, 22.379], [9.414, 3.892, 22.079], [7.664, 5.008, 22.36], [0.664, 1.127, 23.855], [4.159, 8.812, 23.899], [9.486, 1.406, 19.751], [4.162, 1.126, 23.854], [9.724, 0.16, 18.12], [2.569, 7.884, 18.068], [0.781, 2.481, 19.571], [2.92, 3.067, 17.191], [5.912, 9.15, 22.091], [7.664, 3.571, 23.893], [5.911, 1.178, 21.896], [5.91, 7.668, 23.47], [10.152, 0.083, 14.903], [7.743, 9.363, 18.308], [4.246, 7.862, 19.885], [4.16, 5.008, 22.362], [2.41, 9.147, 22.088], [7.572, 5.285, 20.266], [9.411, 1.173, 21.898], [0.638, 0.022, 20.278], [7.659, 6.374, 23.833], [0.944, 8.564, 16.227], [2.33, 1.192, 19.803], [0.644, 5.334, 20.189], [7.768, 0.054, 20.045], [4.16, 3.569, 23.895], [4.175, 3.998, 18.458], [4.144, 9.264, 18.327], [5.933, 6.725, 19.837], [4.382, 9.575, 14.955], [2.529, 6.828, 16.013], [0.406, 6.248, 12.559], [6.44, 5.55, 14.036], [7.23, 6.812, 15.833], [9.359, 8.091, 18.113], [1.37, 4.891, 16.069], [1.528, 9.799, 14.338], [0.546, 4.152, 18.156], [4.062, 1.975, 13.531], [2.077, 7.445, 13.918], [3.693, 0.255, 14.822], [3.959, 2.513, 19.76], [8.797, 8.537, 14.791], [6.11, 3.339, 13.808], [0.868, 7.344, 13.259], [0.28, 2.518, 11.986], [0.599, 2.434, 16.233], [8.044, 2.084, 15.005], [2.75, 3.19, 14.536]]}, "structure_after_r2SCAN": {"cell_angstrom": [10.5, 10.5, 29.0], "elements": "O Si O Si O O Si Si O Si O Si O O O O Si O O O O Si Si O O O Si O O O O O Si O O O O Si O O O O Si O O Si Si Si O O O Si O O Si O O O O O O Si Si O O O O O Si Si Si Si O Hf O O Hf O O O Hf Hf O O O Hf O Hf O Hf O O Hf O O O O Hf O O O O O Hf Hf O O Hf Hf O O Hf Hf O Hf O O Hf O O O O O O O O Hf O Hf O Hf O O O O O O Hf O O O Hf Hf Hf B Dy O Dy O O O Dy Dy Dy O O O Dy O B O O O O", "tags": "00111000011111000101011110011001010101110110101111110011011000000000001111222222211212111121222212111111212122222222212111122221112212121111211111111111111111111111", "positions_angstrom": [[10.264, 2.8, 5.375], [2.263, 7.018, 6.919], [5.454, 5.608, 12.269], [6.556, 9.644, 12.617], [0.318, 8.161, 13.005], [3.798, 2.827, 8.164], [10.419, 5.594, 7.415], [8.931, 3.667, 5.884], [3.517, 6.931, 5.916], [2.29, 3.178, 15.375], [4.699, 1.234, 10.162], [3.819, 2.582, 9.743], [9.018, 4.322, 11.8], [4.043, 9.07, 9.794], [2.628, 7.058, 8.5], [5.298, 7.05, 7.74], [6.586, 6.3, 8.332], [6.399, 0.665, 13.289], [7.691, 7.498, 8.397], [9.024, 6.529, 10.541], [1.378, 5.684, 6.736], [7.403, 1.957, 13.537], [6.326, 6.5, 16.406], [9.162, 2.485, 9.866], [0.513, 0.292, 10.771], [4.754, 1.205, 6.223], [3.985, 2.627, 6.56], [6.167, 9.807, 11.018], [2.423, 0.761, 12.414], [5.816, 10.239, 8.194], [1.142, 0.468, 6.005], [9.585, 5.162, 17.772], [9.658, 3.0, 8.445], [9.501, 2.512, 17.559], [2.437, 2.69, 6.012], [2.332, 2.265, 10.263], [10.167, 6.987, 8.191], [9.512, 5.869, 11.941], [4.394, 3.874, 10.543], [7.999, 9.095, 12.822], [7.506, 3.908, 5.098], [1.656, 8.396, 10.48], [5.213, 10.192, 9.764], [3.308, 9.922, 7.315], [8.324, 1.881, 12.216], [5.055, 7.336, 6.153], [0.576, 9.478, 9.872], [9.079, 7.494, 9.27], [6.128, 5.718, 9.76], [5.465, 8.83, 13.548], [9.558, 8.942, 9.761], [4.902, 5.447, 10.807], [1.452, 8.335, 6.411], [1.031, 9.946, 8.412], [3.051, 7.781, 9.871], [5.111, 5.919, 15.511], [5.306, 8.948, 5.929], [3.715, 6.553, 10.663], [8.65, 6.363, 13.196], [5.923, 6.235, 5.287], [10.247, 4.506, 8.597], [1.723, 9.815, 6.99], [6.281, 4.722, 5.859], [6.855, 5.044, 7.348], [4.933, 3.802, 5.931], [8.547, 2.899, 7.266], [9.44, 5.187, 6.194], [0.447, 2.175, 7.86], [0.943, 2.064, 6.29], [4.836, 10.209, 6.888], [1.445, 1.462, 11.365], [9.377, 2.802, 11.448], [2.804, 10.305, 17.732], [1.109, 8.921, 17.727], [1.07, 6.187, 23.339], [1.064, 8.628, 23.401], [9.819, 2.241, 22.978], [2.815, 6.236, 21.38], [4.565, 6.186, 23.338], [2.816, 0.988, 21.396], [2.815, 7.482, 22.97], [9.737, 1.031, 15.803], [8.07, 2.377, 19.641], [9.816, 8.961, 21.587], [6.23, 10.318, 17.829], [6.318, 2.24, 22.978], [4.543, -0.151, 19.725], [6.264, 1.237, 19.24], [6.275, 7.765, 17.462], [2.809, 6.463, 19.289], [6.313, 6.24, 21.38], [6.425, 5.296, 17.605], [1.068, 4.823, 21.862], [2.816, 3.706, 21.581], [8.067, 8.629, 23.402], [1.067, 3.385, 23.397], [6.348, 2.738, 17.756], [9.816, 7.484, 22.971], [8.351, 9.811, 15.993], [4.471, 8.672, 15.751], [7.981, 7.648, 19.422], [4.685, 5.052, 19.698], [1.082, 7.616, 19.328], [9.792, 6.542, 19.226], [4.566, 10.075, 21.878], [2.997, 5.196, 17.772], [9.819, 6.236, 21.384], [8.056, 3.78, 18.211], [8.068, 10.076, 21.881], [6.318, 3.711, 21.583], [8.068, 0.943, 23.355], [2.817, 2.238, 22.979], [1.066, 10.075, 21.879], [9.82, 3.706, 21.579], [8.07, 4.823, 21.86], [1.07, 0.941, 23.355], [4.565, 8.627, 23.399], [9.894, 1.245, 19.265], [4.568, 0.941, 23.354], [10.15, 0.016, 17.637], [2.925, 7.738, 17.649], [1.187, 2.314, 19.093], [3.309, 2.904, 16.681], [6.318, 8.965, 21.591], [8.07, 3.386, 23.393], [6.317, 0.992, 21.396], [6.316, 7.483, 22.97], [10.436, -0.082, 14.411], [8.096, 9.183, 17.862], [4.624, 7.675, 19.445], [4.566, 4.822, 21.862], [2.816, 8.961, 21.588], [7.973, 5.097, 19.77], [9.817, 0.987, 21.398], [1.043, -0.165, 19.776], [8.065, 6.188, 23.333], [1.294, 8.395, 15.804], [2.727, 1.042, 19.314], [1.053, 5.14, 19.677], [8.176, -0.12, 19.56], [4.566, 3.384, 23.395], [4.569, 3.83, 17.941], [4.507, 9.105, 17.903], [6.309, 6.545, 19.372], [4.677, 9.352, 14.586], [2.889, 6.633, 15.611], [0.625, 5.958, 12.226], [6.784, 5.307, 13.768], [7.606, 6.665, 15.487], [9.739, 7.945, 17.673], [1.721, 4.706, 15.591], [1.797, 9.552, 13.906], [0.924, 3.972, 17.658], [4.33, 1.714, 13.057], [2.358, 7.173, 13.517], [3.942, -0.021, 14.343], [4.356, 2.342, 19.244], [9.106, 8.327, 14.428], [6.304, 3.138, 13.543], [1.138, 7.065, 12.896], [0.388, 2.537, 11.941], [0.986, 2.242, 15.738], [8.282, 2.027, 14.869], [3.115, 3.038, 14.036]]}, "notes_on_the_results": {"known_limit": "Where our DFT code holds a lanthanide's 4f shell in the core, it uses pslibrary's PAW files with an added f projector. That projector was set by agreement with VASP, so a repeat in VASP isn't wholly independent. "}, "run_times": ["melt and quench of 2 cells with the learned potential PET-MAD, 64 runs (164 atoms): 3,274 to 5,510 s each on 4 vCPUs (AMD EPYC).", "r²SCAN relaxation in our DFT code, 128 runs (164 atoms): 138 to 979 s each on 16 vCPUs (AMD EPYC, Intel Xeon).", "HSE06 single point in our DFT code, 4 runs (164 atoms): 504 to 807 s each on 16 vCPUs (AMD EPYC)."]}